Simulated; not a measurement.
{"formula": "Na2PdTe2", "space_group": "Cmc2_1", "property": "electric field gradients and quadrupole couplings", "method": {"name": "r²SCAN+rVV10", "program": "our DFT code", "known_error": "In our tests on 74 crystals, 83 quadrupole couplings of various elements lay typically 10% from the measured ones, and within 25% four times in five, though small ones can be far off."}, "notes": ["The gradients are for atoms at rest. Vzz is the tensor's principal value of largest size. A coupling is the size of eQVzz/h, for the isotope's tabulated quadrupole moment Q (Stone, IAEA, INDC(NDS)-0833, 2021). A site's number counts its element's sites in the structure's order.", "Spin–orbit coupling is left out, which can move the gradients at and beside Te. In our tests it moved some heavy elements' by next to nothing, and Bi's in Bi₂Se₃ by over half.", "The remaining notes are on the crystal's structure and ground state.", "Without spin–orbit coupling, a narrow gap in r²SCAN+rVV10 of a compound of Sb, Te, Hg or Tl can be too wide as well as too narrow."], "caution": "Some of these results are doubtful; see the notes after them.", "structure": {"cell": {"a": 3.951, "b": 11.342, "c": 11.978}, "sites": [["Na", "4a", 0, 0.0579, 0], ["Na", "4a", 0, 0.3259, 0.234], ["Pd", "4a", 0, 0.3617, 0.8844], ["Te", "4a", 0, 0.0513, 0.2619], ["Te", "4a", 0, 0.225, 0.5071]], "relaxed_in": "r²SCAN+rVV10", "starting_structure": "a guess, made by putting other elements into another crystal's structure, and relaxing or resizing it with learned potentials"}, "values": {"sites": {"Na1": {"Vzz_1e21_V_per_m2": -0.56, "asymmetry": 0.97, "isotope": "23Na", "quadrupole_coupling_size_MHz": 1.4, "highest_NQR_line_MHz": 0.804}, "Na2": {"Vzz_1e21_V_per_m2": -0.45, "asymmetry": 0.24, "Vzz_axis": "along b (towards a neighbouring Te)", "isotope": "23Na", "quadrupole_coupling_size_MHz": 1.13, "highest_NQR_line_MHz": 0.568}, "Pd": {"Vzz_1e21_V_per_m2": null}, "Te1": {"Vzz_1e21_V_per_m2": -27.0, "asymmetry": 0.04}, "Te2": {"Vzz_1e21_V_per_m2": -24.9, "asymmetry": 0.09}}}, "ground_state": {"method": "r²SCAN+rVV10", "program": "our DFT code", "energy_above_hull_meV_per_atom": 29, "magnetic_order": "none"}, "notes_on_the_results": {"notes": ["In 10²¹ V/m², Vzz comes out as −1.33 (asymmetry 0.95) at Pd. That isn't given as a value, since it's what is left of large parts that cancel, on which our codes have disagreed.", "Where the asymmetry is near 1, Vzz's sign and axis say little.", "The remaining notes are on the crystal's structure and ground state.", "An estimate puts this formula's other structure higher. It rests on a stored DFT result in VASP's r²SCAN+rVV10, shifted by a fit to the scale of our DFT code's r²SCAN+rVV10. Only the shift depends on a structure that a learned potential relaxed."]}, "run_times": {"this_property": ["Our DFT code, r²SCAN+rVV10 single point with electric field gradients (10 atoms, 180 k-points): 22 s on 4 vCPUs (AMD EPYC)."]}}